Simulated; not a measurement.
{"formula": "K3Cr2P3S12", "space_group": "P2_1/c", "property": "relaxed structure and ground state", "method": {"name": "vdW-DF-cx", "program": "VASP 6.6.1", "in_general": "The crystal is relaxed with density functional theory in VASP, a plane-wave PAW code, using vdW-DF-cx, a nonlocal van der Waals functional, with spin. DFT starts from a learned potential's guess (PET-MAD or PET-OMat) where that lies near the starting structure, and from the starting structure too where the guess goes far. A few collinear magnetic orders are tried wherever a moment survives, and the relaxation keeps the starting symmetry unless such an order lowers it. All this is at 0 K, for perfectly ordered crystals, without zero-point energy, spin–orbit coupling or a Hubbard U. VASP gives the energies, forces and stresses, and our own optimiser moves the atoms and the cell, with the stress corrected for the finite cutoff.", "caveats": ["This functional's exchange is a GGA's, which makes a magnetic insulator's gap far too narrow, or closes it. In our test rev-vdW-DF2 gave NiCl₂ 1.0 eV, where HSE06 gave 4.2."]}, "notes": ["This functional's exchange is a GGA's, which makes a magnetic insulator's gap far too narrow, or closes it. In our test rev-vdW-DF2 gave NiCl₂ 1.0 eV, where HSE06 gave 4.2."], "values": {"volume_Å3_per_atom": 25.65, "density_g_per_cm3": 2.26, "formation_energy_eV_per_atom": -0.735, "band_gap_eV": 1.52, "least_direct_gap_eV": 1.54, "magnetic_order": "antiferromagnetic", "net_spin_moment_μB_per_formula_unit": 0.0, "largest_atomic_spin_moment_μB": 2.62}, "structure": {"cell": {"a": 9.689, "b": 12.003, "c": 19.237, "beta": 113.5}, "sites": [["K", "4e", 0.1937, 0.1346, 0.1996], ["K", "4e", 0.2822, 0.0755, 0.5471], ["K", "4e", 0.3031, 0.0743, 0.8858], ["Cr", "4e", 0.2387, 0.7243, 0.7896], ["Cr", "4e", 0.2245, 0.7176, 0.6018], ["P", "4e", 0.0276, 0.1794, 0.3525], ["P", "4e", 0.247, 0.7463, 0.4481], ["P", "4e", 0.4852, 0.6205, 0.7445], ["S", "4e", 0.0634, 0.6558, 0.6662], ["S", "4e", 0.0574, 0.6261, 0.0708], ["S", "4e", 0.0866, 0.6123, 0.2535], ["S", "4e", 0.1153, 0.6473, 0.865], ["S", "4e", 0.1194, 0.6313, 0.4767], ["S", "4e", 0.2501, 0.1705, 0.3877], ["S", "4e", 0.2916, 0.1112, 0.7138], ["S", "4e", 0.3928, 0.6817, 0.4043], ["S", "4e", 0.378, 0.5536, 0.637], ["S", "4e", 0.3737, 0.6828, 0.0509], ["S", "4e", 0.3947, 0.715, 0.2254], ["S", "4e", 0.3897, 0.5591, 0.8153]], "relaxed_in": "vdW-DF-cx", "starting_structure": "a measured one from the Crystallography Open Database", "before_relaxation": {"space_group": "P2_1/c", "cell": {"a": 9.733, "b": 12.061, "c": 19.311, "beta": 112.65}, "sites": [["K", "4e", 0.2, 0.1284, 0.203], ["K", "4e", 0.279, 0.0841, 0.551], ["K", "4e", 0.29, 0.1001, 0.886], ["Cr", "4e", 0.218, 0.7272, 0.781], ["Cr", "4e", 0.2227, 0.7207, 0.6046], ["P", "4e", 0.027, 0.1618, 0.354], ["P", "4e", 0.244, 0.7408, 0.462], ["P", "4e", 0.487, 0.6349, 0.746], ["S", "4e", 0.064, 0.6675, 0.665], ["S", "4e", 0.071, 0.628, 0.067], ["S", "4e", 0.091, 0.607, 0.253], ["S", "4e", 0.103, 0.668, 0.876], ["S", "4e", 0.115, 0.609, 0.474], ["S", "4e", 0.247, 0.1703, 0.387], ["S", "4e", 0.286, 0.123, 0.722], ["S", "4e", 0.358, 0.684, 0.399], ["S", "4e", 0.381, 0.56, 0.64], ["S", "4e", 0.383, 0.679, 0.062], ["S", "4e", 0.395, 0.703, 0.233], ["S", "4e", 0.411, 0.582, 0.832]]}}, "measured": ["Measured at an unlisted temperature: a = 9.733 Å, b = 12.061 Å, c = 19.311 Å and β = 112.65° (Coste et al., Journal of Solid State Chemistry 162, 195, 2001; COD 1525826). The relaxed volume is 1.9% smaller. In the measured cell, the relaxed fractional coordinates put the farthest atom 0.41 Å from its measured place. One Cr atom's nearest P in the measured crystal lies at 2.85 Å, and in the relaxed one those two lie 3.07 Å apart. Either the calculation or the measurement may be at fault, since published coordinates are often much less sure than the cell."], "notes_on_the_results": {"notes": ["Relaxed K₃Cr₂P₃S₁₂: space group P2_1/c, 80 atoms in the primitive cell, 25.65 Å³ per atom, 2.26 g/cm³", "Neighbours: K1 has 9 S at 3.17 to 3.79 Å. K2 has 6 S at 3.17 to 3.40 Å. K3 has 7 S (6 at 3.11 to 3.43 and 1 at 3.85 Å) [2 more S at 4.09 to 4.14 Å]. Cr1 and Cr2 have 6 S at 2.37 to 2.46 Å [CrS₆ octahedron, angles 82 to 106°]. P1, P2 and P3 have 4 S at 1.99 to 2.14 Å. S1 has 1 P at 2.14 Å, 2 Cr at 2.45 and 2.46 Å and 2 K at 3.43 and 3.68 Å. S2, S3, S9 and S12 have 1 P at 2.06 to 2.07 Å, 1 Cr at 2.38 to 2.40 Å (P–S–Cr 88 to 90°) and 2 K at 3.20 to 3.41 Å. S4 has 1 P at 2.05 Å, 1 Cr at 2.40 Å (P–S–Cr 86°) and 1 K at 3.79 Å. S5 has 1 P at 2.07 Å, 1 Cr at 2.44 Å (P–S–Cr 85°) and 2 K at 3.54 and 3.85 Å. S6 and S7 have 1 P at 1.99 Å and 3 K at 3.11 to 3.46 Å. S8 and S10 have 1 P at 2.05 to 2.06 Å, 1 Cr at 2.37 to 2.40 Å (P–S–Cr 86 to 88°) and 1 K at 3.17 to 3.22 Å. S11 has 1 P at 2.13 Å, 2 Cr at 2.41 and 2.43 Å and 1 K at 3.79 Å. The shortest Cr–Cr distance is 3.56 Å and K–P 3.77 Å.", "DFT ends in this structure both from the starting structure and from a learned potential's guess.", "Formation energy: −0.735 eV per atom, from bcc K (space group Im-3m), antiferromagnetic bcc Cr (space group Im-3m), black P (space group Cmce; measured enthalpies usually start from red P or else from white P, which lies higher) and orthorhombic S₈ (space group Fddd).", "Magnetism: antiferromagnetic, with no net moment. Spins are parallel out to 3.56 Å, and opposed in all of the Cr1–Cr2 pairs at 6.10 Å and in all of the Cr2–Cr2 pairs at 6.93 Å. The moments within atomic spheres, whose radii are about 0.4 of each atom's shortest bond and so grow with it, are Cr1 ±2.62, Cr2 ±2.62, S1 ±0.04, S11 ±0.04 μB. A doubled cell would be over our limit of 80 atoms, so spins that are one cell apart were parallel in every start.", "This is the lowest state found from six collinear starts. On the structure relaxed from parallel spins, rougher runs with fewer k-points give the states these energies in meV per Cr, by the share of pairs that are opposed: this order (none of Cr1–Cr2 at 3.56 Å, all at 6.10 Å and all of Cr2–Cr2 at 6.93 Å), −6.2; none of Cr1–Cr2 at 3.56 Å, all at 6.10 Å and none of Cr2–Cr2 at 6.93 Å, −6.1; parallel, 0; all of Cr1–Cr2 at 3.56 Å, all at 6.10 Å and all of Cr2–Cr2 at 6.93 Å, +1.3. With the full k-points, and relaxed only where that promised a gain, this state lies 6.3 meV per Cr below parallel spins. Relaxing this order promised next to no gain, so its structure is the one to which the parallel start relaxed. The list leaves out further states, from +1.6 up.", "Band gap (vdW-DF-cx): 1.52 eV, indirect, from the zone-boundary point k = (0.5, 0, 0) to Γ. The least direct gap is 1.54 eV, at Γ. Here k is in the reciprocal axes of the conventional cell."]}, "run_times": {"this_calculation": ["The learned potential PET-OMat, first guess at the structure, which DFT may not use (80 atoms): 22 s on 4 vCPUs (AMD EPYC).", "VASP, vdW-DF-cx single point, 10 runs (80 atoms): from 15 min (4 k-points, light settings) to 91 min (12 k-points, spin-polarised) on 32 vCPUs, summing to 6.1 h.", "The learned potential PET-OMat, finite-difference Hessian to precondition DFT's relaxation, 3 runs (80 atoms): 21 to 36 s each on 4 vCPUs, summing to 90 s.", "VASP, vdW-DF-cx relaxation, 3 runs (80 atoms, spin-polarised): from 61 min (4 k-points, 3 steps) to 5.0 h (2 k-points, 13 steps) on 32 vCPUs, summing to 11 h.", "VASP, vdW-DF-cx single point with band energies (80 atoms, 12 k-points, bands at 69 k-points, spin-polarised): 5.3 h on 32 vCPUs (AMD EPYC).", "Together these used 713 vCPU-hours."]}}